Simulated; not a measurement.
{"formula": "NiPd5Te", "space_group": "P4/mmm", "property": "band gap", "method": {"name": "HSE06, without phonons or spin–orbit coupling", "program": "dft", "known_error": "In our tests HSE06 left no gap in two magnets that are measured to have one of about 1 eV or more."}, "notes": ["The calculation keeps the crystal's symmetry, so it could miss a gap that needs orbitals or charges to order, or atoms to pair.", "The remaining notes are on the crystal's structure and ground state.", "r²SCAN can give a metal moments that are too large, or that the real one lacks, and can choose the wrong order."], "caution": "Some of these results are doubtful; see the notes after them.", "structure": {"cell": {"a": 3.94, "c": 7.414}, "sites": [["Ni", "1a", 0, 0, 0], ["Pd", "1c", 0.5, 0.5, 0], ["Pd", "4i", 0, 0.5, 0.2558], ["Te", "1d", 0.5, 0.5, 0.5]], "relaxed_in": "r²SCAN", "starting_structure": "a calculated one from the Alexandria database"}, "values": {"band_gap_eV": 0.0}, "ground_state": {"method": "r²SCAN", "program": "dft", "energy_above_hull_meV_per_atom": 51, "band_gap_eV": 0.0, "band_gap_with_spin_orbit_eV": 0.0, "magnetic_order": "antiferromagnetic"}, "notes_on_the_results": {"notes": ["HSE06's state is the lower of two that were found with the d or f orbitals filled differently, by 4 meV per atom."]}, "run_times": {"this_property": ["HSE06 single point with band energies, 2 runs (14 atoms, 72 k-points, bands at 11 k-points, spin-polarised): 4.0 to 9.1 min each on 16 vCPUs (Intel Xeon).", "PBEsol+U single point, 2 runs (14 atoms, 12 k-points, spin-polarised): 18 to 25 s each on 4 vCPUs (Intel Xeon).", "PBEsol+U search for the lowest filling of the orbitals (14 atoms, 12 k-points, spin-polarised, light settings): 8.7 min on 4 vCPUs (Intel Xeon).", "Together these used 4.1 vCPU-hours."]}}